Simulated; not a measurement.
{"formula": "Ba3MnNb2O9", "space_group": "P-3m1", "property": "band gap and magnetic moments under pressure", "method": {"name": "r²SCAN+U (U = 1.7 eV on Mn), from cells of slightly less and more volume with the shape and atoms relaxed, at 0 K", "program": "dft", "known_error": "In our tests of r²SCAN on nine mostly stiff crystals without moments, the gap's dE/d ln V was on average 1.0 eV from the measured one and its dE/dP 7 meV per GPa, though a soft crystal's error per GPa can be many times that, and those tests say nothing of a magnet's slopes."}, "notes": ["The remaining notes are on the crystal's structure and ground state.", "In our tests on oxides of divalent Mn or Ni, the gap in r²SCAN with a U was mostly too narrow, by up to 1.8 eV.", "r²SCAN+U can choose the wrong magnetic order, or give one to a crystal that really has none."], "structure": {"cell": {"a": 5.831, "c": 7.169}, "sites": [["Ba", "1a", 0, 0, 0], ["Ba", "2d", "1/3", "2/3", 0.3339], ["Mn", "1b", 0, 0, 0.5], ["Nb", "2d", "1/3", "2/3", 0.8252], ["O", "3e", 0.5, 0, 0], ["O", "6i", 0.1739, 0.8261, 0.6791]], "relaxed_in": "r²SCAN+U (U = 1.7 eV on Mn)", "starting_structure": "a measured one from the Crystallography Open Database"}, "values": {"gap_slope_with_pressure_meV_per_GPa": -59.2, "gap_slope_with_log_volume_eV": 8.43, "least_direct_gap_slope_with_log_volume_eV": 8.46, "log_moment_slope_with_log_volume": 0.08, "hydrostatic_bulk_modulus_GPa": 142}, "ground_state": {"method": "r²SCAN+U", "program": "dft", "energy_above_hull_meV_per_atom": 0, "band_gap_eV": 2.03, "magnetic_order": "antiferromagnetic"}, "notes_on_the_results": {"notes": ["With 2% less and more volume (steps of 0.02 in ln V), and the shape and atoms relaxed, in the same magnetic order, the pressure changes by +2.99 and −2.71 GPa, which is a bulk modulus of 142 GPa. Each 1% of volume changes a by 0.33% and c by 0.33%.", "The r²SCAN+U gap changes by −169 meV when squeezed and by +168 meV when stretched, so dE/d ln V is 8.43 eV and dE/dP is −59.2 meV per GPa.", "The least direct gap changes by −170 meV when squeezed and by +168 meV when stretched, so its dE/d ln V is 8.46 eV and its dE/dP is −59.4 meV per GPa.", "The integral of the spin density's size, which is 0.33 μB per atom, changes by −0.17% when squeezed and by +0.15% when stretched, so d ln m/d ln V is 0.08."]}, "run_times": {"this_property": ["r²SCAN+U relaxation in a fixed cell, 7 runs (30 atoms, 90 k-points, spin-polarised): from 40 s (2 steps) to 73 s (4 steps) on 16 vCPUs (AMD EPYC), summing to 6.9 min.", "r²SCAN+U single point with band energies, 3 runs (30 atoms, 90 k-points, bands at 34 k-points, spin-polarised): 30 to 39 s each on 16 vCPUs (AMD EPYC), summing to 1.8 min.", "Together these used 2.3 vCPU-hours."]}}